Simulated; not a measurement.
{"formula": "C10H7F3N2O2S", "space_group": "P-1", "property": "Bader charges", "method": {"name": "r²SCAN+rVV10, with Bader's analysis of the density", "program": "our DFT code", "known_error": "In our tests on over 100 crystals, our DFT code's and VASP's mean charges of an element differed by 0.01 e in the median, and by about 0.3 e at most, in perchlorates, where our DFT code's match a calculation with all the electrons."}, "notes": ["Sites are numbered by element in the order of the structure's list, and are given only where an element's atoms differ by 0.05 e or more.", "A Bader charge is not an oxidation state: in a salt it's usually smaller, and in an alloy it also counts how the atoms share the space.", "Our own script averages the atoms' charges, and gives any maximum of the density on a bond between two like atoms of a non-metal or metalloid to those atoms.", "The remaining notes are on the crystal's structure and ground state.", "In a crystal of molecules, the gap in r²SCAN+rVV10 was typically 35 to 45% narrower than by G₀W₀ in our tests."], "structure": {"cell": {"a": 6.586, "b": 8.859, "c": 10.128, "alpha": 108.26, "beta": 98.21, "gamma": 109.9}, "sites": [["C", "2i", 0.0226, 0.3146, 0.08], ["C", "2i", 0.1965, 0.9251, 0.389], ["C", "2i", 0.2278, 0.0528, 0.3349], ["C", "2i", 0.2386, 0.847, 0.5995], ["C", "2i", 0.2502, 0.9722, 0.5406], ["C", "2i", 0.3113, 0.2294, 0.4288], ["C", "2i", 0.3295, 0.1504, 0.6357], ["C", "2i", 0.3594, 0.278, 0.5765], ["C", "2i", 0.3628, 0.0628, 0.837], ["C", "2i", 0.3786, 0.1901, 0.7862], ["H", "2i", 0.1317, 0.7889, 0.3178], ["H", "2i", 0.19, 0.0187, 0.2192], ["H", "2i", 0.1903, 0.7112, 0.5331], ["H", "2i", 0.3347, 0.3275, 0.3832], ["H", "2i", 0.4065, 0.085, 0.9506], ["H", "2i", 0.4194, 0.413, 0.6492], ["H", "2i", 0.4315, 0.3224, 0.8626], ["O", "2i", 0.059, 0.454, 0.3521], ["O", "2i", 0.1952, 0.4984, 0.8232], ["N", "2i", 0.2979, 0.8935, 0.7427], ["N", "2i", 0.3317, 0.7807, 0.8052], ["S", "2i", 0.117, 0.6138, 0.7808], ["F", "2i", 0.0518, 0.1726, 0.0834], ["F", "2i", 0.1031, 0.7267, 0.052], ["F", "2i", 0.224, 0.4386, 0.1035]], "relaxed_in": "r²SCAN+rVV10", "starting_structure": "a measured one from the Crystallography Open Database"}, "values": {"mean_charges_e": {"C": 0.26, "H": 0.12, "O": -1.38, "N": -1.0, "S": 3.29, "F": -0.68}, "charges_of_unlike_sites_e": {"C1": 1.81, "C2": -0.03, "C3": -0.02, "C4": 0.49, "C5": 0.02, "C6": -0.03, "C7": 0.0, "C8": -0.01, "C9": 0.38, "C10": 0.04, "H1": 0.1, "H2": 0.08, "H3": 0.19, "H4": 0.09, "H5": 0.16, "H6": 0.09, "H7": 0.13}, "mean_basin_volumes_Å3": {"C": 9.6, "H": 6.0, "O": 18.2, "N": 13.0, "S": 5.4, "F": 15.1}}, "ground_state": {"method": "r²SCAN+rVV10", "program": "our DFT code", "energy_above_hull_meV_per_atom": 361, "magnetic_order": "none"}, "run_times": {"this_property": ["Our DFT code, r²SCAN+rVV10 single point with Bader charges (50 atoms, 80 k-points): 41 s on 16 vCPUs (Intel Xeon)."]}}